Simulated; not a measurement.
{"formula": "ZnGaON", "space_group": "Pca2_1", "property": "quasiparticle band gap", "method": {"name": "G₀W₀ from r²SCAN with the DFT code's correction for the incomplete basis and the self-energy's off-diagonal terms, without phonons or spin–orbit coupling, but for the values that name the coupling", "program": "The DFT code, with the basis correction and the off-diagonal terms from", "known_error": "In our tests on 8 compounds of Zn, G₀W₀ from r²SCAN with the basis correction and the self-energy's diagonal alone missed 4 measured band gaps by 0.3 eV on average (by 11% in the median) and by 0.6 at worst, and was too wide in 3 and too narrow in 1. It lay from 0.13 eV below to 1.20 eV above the 4 measured optical gaps, which excitons can lower, and differed from them by 18% in the median. Spin–orbit coupling was included in those tests. This record also has the off-diagonal terms, which usually narrow the gaps of Zn's oxides. With them and with spin–orbit coupling, in 3 compounds of Zn, G₀W₀ from r²SCAN missed 3 measured band gaps by 0.2 eV on average (by 9% in the median) and by 0.3 at worst, and was too wide in 2 and too narrow in 1."}, "notes": ["For the gap with spin–orbit coupling, each band edge is moved as the coupling moves it in r²SCAN.", "Excitons absorb light below this gap: by some tens of meV in a covalent semiconductor, by up to several tenths of an eV in an oxide, and by 1 to 4 eV where molecular ions or separate groups, such as NO₂⁻ or VO₄³⁻, hold them."], "values": {"band_gap_eV": 3.12, "gap_type": "direct", "valence_top_at": "Γ", "conduction_bottom_at": "Γ", "least_direct_gap_eV": 3.12, "numerical_error_eV": 0.25, "quasiparticle_weight_at_valence_top": 0.78, "quasiparticle_weight_at_conduction_bottom": 0.82, "gap_between_the_same_states_in_r²SCAN_eV": 1.73, "gap_between_the_same_states_with_bare_exchange_eV": 9.7, "band_gap_with_spin_orbit_eV": 3.12, "least_direct_gap_with_spin_orbit_eV": 3.12}, "structure": {"cell": {"a": 5.561, "b": 6.41, "c": 5.206}, "sites": [["Zn", "4a", 0.0792, 0.1336, 0], ["Ga", "4a", 0.0876, 0.6168, 0.0008], ["O", "4a", 0.0735, 0.1325, 0.3904], ["N", "4a", 0.0905, 0.6184, 0.3694]], "relaxed_in": "r²SCAN", "starting_structure": "a calculated one from the Open Quantum Materials Database"}, "ground_state": {"method": "r²SCAN", "program": "dft", "energy_above_hull_meV_per_atom": 10, "band_gap_eV": 1.72, "magnetic_order": "none"}, "notes_on_the_results": {"notes": ["On 64 k-points, with the screening and the empty bands cut off at 100 eV, G₀W₀'s gap is an unconverged 2.75 eV between the two states that form the edges with the basis correction, but before the bands mix. Extrapolating the mesh, from 32 and 64 points, changes that by +0.02 eV. The DFT code's own correction for the incomplete basis, taken from two further runs on that finer mesh, one without it and one with it and with the program's own choice of bands and screening cutoff, changes it by +0.42 eV. The self-energy's off-diagonal terms, which let the bands mix, are from one more run on that mesh, and change the gap by −0.06 eV. The numerical error is about ±0.25 eV, mostly from the basis. The basis's share of that error isn't measured for this crystal, but is taken as 40% of the correction, and at least 0.25 eV. That of the mixing isn't estimated, and is left out.", "Where r²SCAN mixes Zn's filled 3d levels into the valence top, the off-diagonal terms can undo part of that and raise the top, though no second code has checked by how much.", "The weights Z, the gaps between the same states and any remark on the bands' order are for the states before they mix.", "The compact d levels of Zn converge very slowly with the basis in GW, so where they form a band edge, the gap rests on the DFT code's correction for that basis, and may be off by a few tenths of an eV. Its accuracy isn't established for Zn, where the error may be larger.", "Spin–orbit coupling changes r²SCAN's gap by under 0.02 eV.", "The quasiparticle equation is linearised, but for the off-diagonal terms' effect, which is the difference between its roots with and without them. The weights Z are from the runs without the basis correction.", "The DFT code gives the quasiparticle levels and their correction for the basis, and our own scripts extrapolate them in k-points and interpolate them onto a denser mesh of k-points.", "The remaining notes are on the crystal's structure and ground state.", "The crystal lies 10 meV per atom above another structure of this formula, one from our own calculations in space group P3m1."]}, "run_times": {"this_property": ["G₀W₀@r²SCAN quasiparticle energies with their ground state, 2 runs (16 atoms, 493 bands, 100 eV screening cutoff): 37 s (16 k-points) and 76 s (32 k-points) on 4 vCPUs (AMD EPYC).", "G₀W₀@r²SCAN quasiparticle energies with their ground state (16 atoms, 64 k-points, 493 bands, 100 eV screening cutoff): 42 s on 16 vCPUs (AMD EPYC).", "r²SCAN single point with band energies, 2 runs (16 atoms, 48 k-points): 11 s (bands at 7 k-points) and 14 s (bands at 11 k-points) on 4 vCPUs (AMD EPYC).", "G₀W₀@r²SCAN quasiparticle energies without the basis correction, with their ground state (16 atoms, 64 k-points, 493 bands, 100 eV screening cutoff): 6.1 min on 4 vCPUs (Intel Xeon).", "G₀W₀@r²SCAN quasiparticle energies with the basis correction, with their ground state (16 atoms, 64 k-points, 331 bands, 100 eV screening cutoff): 10 min on 4 vCPUs (Intel Xeon).", "G₀W₀@r²SCAN quasiparticle energies with the basis correction and off-diagonal terms, with their ground state (16 atoms, 64 k-points, 331 bands, 100 eV screening cutoff): 3.8 min on 4 vCPUs (Intel Xeon).", "r²SCAN+SOC single point with band energies (16 atoms, 48 k-points, with a search for the band edges over many further k-points): 19 s on 16 vCPUs (AMD EPYC).", "Together these used 1.8 vCPU-hours."]}}